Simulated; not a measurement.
{"series": "Adatoms at an A step (with a square microfacet) of fcc Co(111)", "what_changes": "the adatom", "about": "These values are gathered from the members' own records, and the series may have further members that aren't given here. A pair of members is compared in the methods that have both. The methods disagree on it if two put it in opposite orders, each by more than any stated margin, and it's otherwise too close to tell if one is within that margin. Signs are counted likewise. A percentage is null where the mean size is within the margin. Agreement between methods doesn't show that they're right.", "quantities": [{"quantity": "barrier for hopping along the step's foot, in eV", "methods_and_checks": ["Plane-wave PAW in the DFT code. Sites and paths were searched on a learned potential that was corrected to each member's first method, and were converged in every semilocal one, while any hybrid's values are single points. The steps lie only four to six rows apart, and wider terraces weren't tried. That, the slab's thinness and its k-mesh can each move a small value by a large part of itself. A barrier for hopping is the highest saddle on the lowest route that was found from the adatom's lowest site to a copy of it, less that site's energy. Against 5 measured barriers along steps, r²SCAN+rVV10's median error is 35% (0.27 eV), and against 10 measured Ehrlich–Schwoebel barriers it is 0.15 eV (120% of their mean size), with 0.68 eV the worst. PBEsol's are 39% and 136%, and RPBE's 30% and 98%. Always guessing the median measured value would err by 18% and 0.05 eV (44%), so both miss our marks. It was noticed afterwards that one measured descent probably counts from a trap at the step's brink. Counted so, r²SCAN+rVV10's median error falls to 0.10 eV (85%), which still misses. Real steps have kinks, at which descent can be easier."], "members": [{"member": "Mg", "RPBE": 0.12, "r²SCAN+rVV10": 0.129}, {"member": "Al", "RPBE": 0.287, "r²SCAN+rVV10": 0.303}, {"member": "Ti", "RPBE": 0.069, "r²SCAN+rVV10": 0.039}, {"member": "Cr", "note": "Its own record lists a doubt.", "RPBE": 0.2, "r²SCAN+rVV10": 0.189}, {"member": "Fe", "RPBE": 0.22, "r²SCAN+rVV10": 0.185}, {"member": "Co", "RPBE": 0.309, "r²SCAN+rVV10": 0.279}, {"member": "Ni", "RPBE": 0.364, "r²SCAN+rVV10": 0.394}, {"member": "Cu", "RPBE": 0.254, "r²SCAN+rVV10": 0.337}, {"member": "Zn", "RPBE": 0.216, "r²SCAN+rVV10": 0.271}, {"member": "Zr", "note": "Its own record lists a doubt.", "RPBE": 0.025, "r²SCAN+rVV10": 0.013}, {"member": "Nb", "RPBE": 0.116, "r²SCAN+rVV10": 0.1}, {"member": "Mo", "note": "Its own record lists a doubt, and the adatom is only metastable on the surface.", "RPBE": 0.243, "r²SCAN+rVV10": 0.235}, {"member": "Ru", "RPBE": 0.26, "r²SCAN+rVV10": 0.231}, {"member": "Pd", "RPBE": 0.304, "r²SCAN+rVV10": 0.376}, {"member": "Ag", "RPBE": 0.133, "r²SCAN+rVV10": 0.166}, {"member": "In", "RPBE": 0.111, "r²SCAN+rVV10": 0.144}, {"member": "Sn", "RPBE": 0.194, "r²SCAN+rVV10": 0.216}, {"member": "Sb", "RPBE": 0.319, "r²SCAN+rVV10": 0.31}, {"member": "Hf", "note": "Its own record lists a doubt.", "RPBE": 0.074, "r²SCAN+rVV10": 0.066}, {"member": "Ta", "note": "Its own record lists a doubt, and the adatom is only metastable on the surface.", "RPBE": 0.167, "r²SCAN+rVV10": 0.154}, {"member": "Ir", "RPBE": 0.416, "r²SCAN+rVV10": 0.466}, {"member": "Pt", "RPBE": 0.411, "r²SCAN+rVV10": 0.494}, {"member": "Au", "RPBE": 0.216, "r²SCAN+rVV10": 0.249}, {"member": "Bi", "RPBE": 0.237, "r²SCAN+rVV10": 0.242}], "agreement": {"margin": 0.02, "r²SCAN+rVV10 against RPBE": {"on_each_member's_sign": {"agree": 23, "disagree": 0, "too_close_to_tell": 1}, "on_each_pair's_order": {"agree": 232, "disagree": 8, "too_close_to_tell": 36}, "mean_difference": 0.0135, "mean_absolute_difference_as_percent_of_the_mean_size": 13.8, "mean_absolute_difference_in_changes_between_members_as_percent_of_their_mean_size": 33.9}}}, {"quantity": "Ehrlich–Schwoebel barrier, by a hop, in eV", "methods_and_checks": ["Plane-wave PAW in the DFT code. Sites and paths were searched on a learned potential that was corrected to each member's first method, and were converged in every semilocal one, while any hybrid's values are single points. The steps lie only four to six rows apart, and wider terraces weren't tried. That, the slab's thinness and its k-mesh can each move a small value by a large part of itself. An Ehrlich–Schwoebel barrier is the descent's saddle less that of the terrace's hop. Against 5 measured barriers along steps, r²SCAN+rVV10's median error is 35% (0.27 eV), and against 10 measured Ehrlich–Schwoebel barriers it is 0.15 eV (120% of their mean size), with 0.68 eV the worst. PBEsol's are 39% and 136%, and RPBE's 30% and 98%. Always guessing the median measured value would err by 18% and 0.05 eV (44%), so both miss our marks. It was noticed afterwards that one measured descent probably counts from a trap at the step's brink. Counted so, r²SCAN+rVV10's median error falls to 0.10 eV (85%), which still misses. Real steps have kinks, at which descent can be easier."], "members": [{"member": "Mg", "RPBE": 0.533, "r²SCAN+rVV10": 0.772}, {"member": "Al", "RPBE": 0.479, "r²SCAN+rVV10": 0.648}, {"member": "Ti", "RPBE": 0.85}, {"member": "Cr", "note": "Its own record lists a doubt.", "RPBE": 0.437}, {"member": "Fe", "RPBE": 0.788, "r²SCAN+rVV10": 1.169}, {"member": "Co", "RPBE": 0.714, "r²SCAN+rVV10": 0.973}, {"member": "Ni", "RPBE": 0.489, "r²SCAN+rVV10": 0.746}, {"member": "Cu", "RPBE": 0.41, "r²SCAN+rVV10": 0.658}, {"member": "Zn", "RPBE": 0.24, "r²SCAN+rVV10": 0.511}, {"member": "Zr", "note": "Its own record lists a doubt.", "RPBE": 0.975}, {"member": "Nb", "RPBE": 1.018}, {"member": "Mo", "note": "Its own record lists a doubt, and the adatom is only metastable on the surface.", "RPBE": 0.781}, {"member": "Ru", "RPBE": 0.841, "r²SCAN+rVV10": 1.226}, {"member": "Pd", "RPBE": 0.41, "r²SCAN+rVV10": 0.536}, {"member": "Ag", "RPBE": 0.339, "r²SCAN+rVV10": 0.575}, {"member": "In", "RPBE": 0.303, "r²SCAN+rVV10": 0.468}, {"member": "Sn", "RPBE": 0.446}, {"member": "Sb", "RPBE": 0.481, "r²SCAN+rVV10": 0.733}, {"member": "Hf", "note": "Its own record lists a doubt.", "RPBE": 1.046, "r²SCAN+rVV10": 1.477}, {"member": "Ta", "note": "Its own record lists a doubt, and the adatom is only metastable on the surface.", "RPBE": 1.179}, {"member": "Ir", "RPBE": 0.861, "r²SCAN+rVV10": 1.264}, {"member": "Pt", "RPBE": 0.393, "r²SCAN+rVV10": 0.61}, {"member": "Au", "RPBE": 0.14, "r²SCAN+rVV10": 0.364}, {"member": "Bi", "RPBE": 0.451, "r²SCAN+rVV10": 0.724}]}, {"quantity": "Ehrlich–Schwoebel barrier, by exchange, in eV", "methods_and_checks": ["Plane-wave PAW in the DFT code. Sites and paths were searched on a learned potential that was corrected to each member's first method, and were converged in every semilocal one, while any hybrid's values are single points. The steps lie only four to six rows apart, and wider terraces weren't tried. That, the slab's thinness and its k-mesh can each move a small value by a large part of itself. An Ehrlich–Schwoebel barrier is the descent's saddle less that of the terrace's hop. Against 5 measured barriers along steps, r²SCAN+rVV10's median error is 35% (0.27 eV), and against 10 measured Ehrlich–Schwoebel barriers it is 0.15 eV (120% of their mean size), with 0.68 eV the worst. PBEsol's are 39% and 136%, and RPBE's 30% and 98%. Always guessing the median measured value would err by 18% and 0.05 eV (44%), so both miss our marks. It was noticed afterwards that one measured descent probably counts from a trap at the step's brink. Counted so, r²SCAN+rVV10's median error falls to 0.10 eV (85%), which still misses. Real steps have kinks, at which descent can be easier."], "members": [{"member": "Mg", "RPBE": 0.759, "r²SCAN+rVV10": 0.883}, {"member": "Al", "RPBE": 0.315, "r²SCAN+rVV10": 0.378}, {"member": "Ti", "RPBE": 0.563}, {"member": "Cr", "note": "Its own record lists a doubt.", "RPBE": 0.413}, {"member": "Fe", "RPBE": 0.465, "r²SCAN+rVV10": 0.587}, {"member": "Co", "RPBE": 0.378, "r²SCAN+rVV10": 0.535}, {"member": "Ni", "RPBE": 0.262, "r²SCAN+rVV10": 0.315}, {"member": "Cu", "RPBE": 0.479, "r²SCAN+rVV10": 0.431}, {"member": "Zn", "RPBE": 0.566, "r²SCAN+rVV10": 0.558}, {"member": "Zr", "note": "Its own record lists a doubt.", "RPBE": 0.619}, {"member": "Nb", "RPBE": 0.349}, {"member": "Mo", "note": "Its own record lists a doubt, and the adatom is only metastable on the surface.", "RPBE": 0.15}, {"member": "Ru", "RPBE": 0.25, "r²SCAN+rVV10": 0.407}, {"member": "Pd", "RPBE": 0.204, "r²SCAN+rVV10": 0.061}, {"member": "Ag", "RPBE": 0.623, "r²SCAN+rVV10": 0.57}, {"member": "In", "RPBE": 0.652, "r²SCAN+rVV10": 0.642}, {"member": "Sn", "RPBE": 0.478}, {"member": "Sb", "RPBE": 0.284, "r²SCAN+rVV10": 0.289}, {"member": "Hf", "note": "Its own record lists a doubt.", "RPBE": 0.529, "r²SCAN+rVV10": 0.791}, {"member": "Ta", "note": "Its own record lists a doubt, and the adatom is only metastable on the surface.", "RPBE": 0.272}, {"member": "Ir", "RPBE": -0.102, "r²SCAN+rVV10": 0.047}, {"member": "Pt", "RPBE": -0.043, "r²SCAN+rVV10": -0.156}, {"member": "Au", "RPBE": 0.33, "r²SCAN+rVV10": 0.207}, {"member": "Bi", "RPBE": 0.393, "r²SCAN+rVV10": 0.399}]}, {"quantity": "energy at the step's foot, from the terrace, in eV", "methods_and_checks": ["Plane-wave PAW in the DFT code. Sites and paths were searched on a learned potential that was corrected to each member's first method, and were converged in every semilocal one, while any hybrid's values are single points. The steps lie only four to six rows apart, and wider terraces weren't tried. That, the slab's thinness and its k-mesh can each move a small value by a large part of itself. It is negative where the step's foot binds the adatom more strongly than the terrace does. It wasn't checked against measurements."], "members": [{"member": "Mg", "RPBE": -0.437, "r²SCAN+rVV10": -0.293}, {"member": "Al", "RPBE": -0.764}, {"member": "Ti", "RPBE": -0.45, "r²SCAN+rVV10": -0.339}, {"member": "Cr", "note": "Its own record lists a doubt.", "RPBE": -0.614, "r²SCAN+rVV10": -0.594}, {"member": "Fe", "RPBE": -0.558, "r²SCAN+rVV10": -0.434}, {"member": "Co", "RPBE": -0.607, "r²SCAN+rVV10": -0.529}, {"member": "Ni", "RPBE": -0.676, "r²SCAN+rVV10": -0.695}, {"member": "Cu", "RPBE": -0.5, "r²SCAN+rVV10": -0.556}, {"member": "Zn", "RPBE": -0.42, "r²SCAN+rVV10": -0.399}, {"member": "Zr", "note": "Its own record lists a doubt.", "RPBE": -0.539}, {"member": "Nb", "RPBE": -0.557}, {"member": "Mo", "note": "Its own record lists a doubt, and the adatom is only metastable on the surface.", "RPBE": -0.632}, {"member": "Ru", "RPBE": -0.747, "r²SCAN+rVV10": -0.657}, {"member": "Pd", "RPBE": -0.69, "r²SCAN+rVV10": -0.852}, {"member": "Ag", "RPBE": -0.329, "r²SCAN+rVV10": -0.394}, {"member": "In", "RPBE": -0.378, "r²SCAN+rVV10": -0.426}, {"member": "Sn", "RPBE": -0.573}, {"member": "Sb", "RPBE": -0.687, "r²SCAN+rVV10": -0.587}, {"member": "Hf", "note": "Its own record lists a doubt.", "r²SCAN+rVV10": -0.537}, {"member": "Ta", "note": "Its own record lists a doubt, and the adatom is only metastable on the surface.", "RPBE": -0.687}, {"member": "Ir", "RPBE": -0.907, "r²SCAN+rVV10": -0.875}, {"member": "Pt", "RPBE": -0.842, "r²SCAN+rVV10": -0.987}, {"member": "Au", "RPBE": -0.44, "r²SCAN+rVV10": -0.531}, {"member": "Bi", "RPBE": -0.599, "r²SCAN+rVV10": -0.492}]}, {"quantity": "adsorption energy at the step's foot, in eV", "methods_and_checks": ["Plane-wave PAW in the DFT code. Sites and paths were searched on a learned potential that was corrected to each member's first method, and were converged in every semilocal one, while any hybrid's values are single points. The steps lie only four to six rows apart, and wider terraces weren't tried. That, the slab's thinness and its k-mesh can each move a small value by a large part of itself. An adsorption energy is from the clean slab and the free atom, and is negative where the atom binds. Against 26 measured adsorption energies of metal atoms, nearly all on metals, r²SCAN+rVV10's median error is 26% (0.53 eV; always guessing the measured median gives 15%), and it binds too strongly in 21. That misses our mark of 10%."], "members": [{"member": "Mg", "RPBE": -2.111, "r²SCAN+rVV10": -2.694}, {"member": "Al", "RPBE": -3.997, "r²SCAN+rVV10": -4.568}, {"member": "Ti", "RPBE": -5.404, "r²SCAN+rVV10": -5.383}, {"member": "Cr", "note": "Its own record lists a doubt.", "RPBE": -3.078, "r²SCAN+rVV10": -3.297}, {"member": "Fe", "RPBE": -4.118, "r²SCAN+rVV10": -4.7}, {"member": "Co", "RPBE": -4.092, "r²SCAN+rVV10": -4.56}, {"member": "Ni", "RPBE": -4.049, "r²SCAN+rVV10": -4.524}, {"member": "Cu", "RPBE": -3.077, "r²SCAN+rVV10": -3.954}, {"member": "Zn", "RPBE": -1.406, "r²SCAN+rVV10": -2.203}, {"member": "Zr", "note": "Its own record lists a doubt.", "RPBE": -6.391, "r²SCAN+rVV10": -6.61}, {"member": "Nb", "RPBE": -5.969, "r²SCAN+rVV10": -5.977}, {"member": "Mo", "note": "Its own record lists a doubt, and the adatom is only metastable on the surface.", "RPBE": -4.196, "r²SCAN+rVV10": -3.963}, {"member": "Ru", "RPBE": -5.032, "r²SCAN+rVV10": -5.78}, {"member": "Pd", "RPBE": -3.58, "r²SCAN+rVV10": -4.74}, {"member": "Ag", "RPBE": -2.324, "r²SCAN+rVV10": -3.233}, {"member": "In", "RPBE": -2.881, "r²SCAN+rVV10": -3.668}, {"member": "Sn", "RPBE": -4.061, "r²SCAN+rVV10": -4.787}, {"member": "Sb", "RPBE": -3.99, "r²SCAN+rVV10": -4.624}, {"member": "Hf", "note": "Its own record lists a doubt.", "RPBE": -6.411, "r²SCAN+rVV10": -7.006}, {"member": "Ta", "note": "Its own record lists a doubt, and the adatom is only metastable on the surface.", "RPBE": -6.861, "r²SCAN+rVV10": -7.193}, {"member": "Ir", "RPBE": -5.985, "r²SCAN+rVV10": -6.87}, {"member": "Pt", "RPBE": -5.309, "r²SCAN+rVV10": -6.394}, {"member": "Au", "RPBE": -3.062, "r²SCAN+rVV10": -4.156}, {"member": "Bi", "RPBE": -3.61, "r²SCAN+rVV10": -4.168}], "agreement": {"margin": 0.02, "r²SCAN+rVV10 against RPBE": {"on_each_member's_sign": {"agree": 24, "disagree": 0}, "on_each_pair's_order": {"agree": 241, "disagree": 25, "too_close_to_tell": 10}, "mean_difference": -0.586, "mean_absolute_difference_as_percent_of_the_mean_size": 14.4, "mean_absolute_difference_in_changes_between_members_as_percent_of_their_mean_size": 24.5}}}]}